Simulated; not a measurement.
{"formula": "MgCu", "space_group": "R-3m", "property": "Bader charges", "method": {"name": "r²SCAN, with Bader's analysis of the density", "program": "our DFT code", "known_error": "In our tests on over 100 crystals, our DFT code's and VASP's mean charges of an element differed by 0.01 e in the median, and by about 0.3 e at most, in perchlorates, where our DFT code's match a calculation with all the electrons."}, "notes": ["A Bader charge is not an oxidation state: in a salt it's usually smaller, and in an alloy it also counts how the atoms share the space.", "Our own script averages the atoms' charges, and gives any maximum of the density on a bond between two like atoms of a non-metal or metalloid to those atoms.", "Electrons between the atoms, as in an electride, count as an atom's unless the density has a maximum there."], "values": {"mean_charges_e": {"Mg": 1.48, "Cu": -1.48}, "mean_basin_volumes_Å3": {"Mg": 6.8, "Cu": 24.5}}, "structure": {"cell": {"a": 5.07, "c": 12.636}, "sites": [["Mg", "3a", 0, 0, 0], ["Mg", "6c", 0, 0, 0.3822], ["Cu", "9d", 0.5, 0, 0.5]], "relaxed_in": "r²SCAN", "starting_structure": "a calculated one from the Alexandria database"}, "ground_state": {"method": "r²SCAN", "program": "our DFT code", "energy_above_hull_meV_per_atom": 48, "magnetic_order": "none"}, "run_times": {"this_property": ["Our DFT code, r²SCAN single point with Bader charges (6 atoms, 1,024 k-points): 39 s on 4 vCPUs (Intel Xeon)."]}}